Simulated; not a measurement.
{"formula": "HfTiGe2O8", "space_group": "I-4m2", "property": "Bader charges", "method": {"name": "r²SCAN, with Bader's analysis of the density", "program": "our DFT code", "known_error": "In our tests on over 100 crystals, our DFT code's and VASP's mean charges of an element differed by 0.01 e in the median, and by about 0.3 e at most, in perchlorates, where our DFT code's match a calculation with all the electrons."}, "notes": ["A Bader charge is not an oxidation state: in a salt it's usually smaller, and in an alloy it also counts how the atoms share the space.", "Our own script averages the atoms' charges, and gives any maximum of the density on a bond between two like atoms of a non-metal or metalloid to those atoms.", "The values leave out spin–orbit coupling.", "The remaining notes are on the crystal's structure and ground state.", "In a wide-gap oxide of Ti, V, Nb, Ta, Mo or W, the gap in r²SCAN is typically 0 to 15% below the measured edge of absorption, by our tests."], "structure": {"cell": {"a": 6.525, "c": 6.232}, "sites": [["Hf", "2a", 0, 0, 0], ["Ti", "2c", 0, 0.5, 0.25], ["Ge", "2b", 0, 0, 0.5], ["Ge", "2d", 0, 0.5, 0.75], ["O", "8i", 0.1947, 0, 0.693], ["O", "8i", 0.3138, 0, 0.0522]], "relaxed_in": "r²SCAN", "starting_structure": "a calculated one from the Alexandria database"}, "values": {"mean_charges_e": {"Hf": 2.79, "Ti": 2.42, "Ge": 2.47, "O": -1.27}, "mean_basin_volumes_Å3": {"Hf": 9.4, "Ti": 7.1, "Ge": 7.8, "O": 12.6}}, "ground_state": {"method": "r²SCAN", "program": "our DFT code", "energy_above_hull_meV_per_atom": 110, "magnetic_order": "none"}, "run_times": {"this_property": ["Our DFT code, r²SCAN single point with Bader charges (12 atoms, 256 k-points): 16 s on 4 vCPUs (AMD EPYC)."]}}